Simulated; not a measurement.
{"formula": "CaPd7", "space_group": "Fm-3m", "property": "optical response and colour of a metal", "method": {"name": "r²SCAN", "program": "dft", "known_error": "In our tests on 21 metals, its reflectance near 633 nm missed the measured one by 4 percentage points in the median, but by 19 to 28 in copper, TiN and AuAl₂, and in an earlier test by 38 in VN."}, "notes": ["The spectrum is that of independent particles, without local fields or spin–orbit coupling. The free electrons' damping isn't calculated, but taken as 0.1 eV. The transitions between bands are smeared by 0.1 eV, and their lifetimes, which would smooth peaks and dips, are left out.", "A reflectance is a flat surface's at normal incidence, and the colour is that of its mirror reflection in daylight. They and ε are means over polarisations. The film is free-standing and has that mean ε, and the sunlight is AM1.5G. The sphere is far smaller than the wavelength, and a value for a range is a mean over photon energy.", "The lowest plasmon is taken as the first energy at which ε₁ rises through zero with an ε₂ under 2, or under 5 if that zero is sharp. The strongest peak of energy loss can lie far higher. Over 8 eV ε₁ often grazes zero, so the plasmon can be many eV wide, and another zero could have counted. Its energy hasn't been tested against measurement."], "values": {"unscreened_plasma_energy_of_free_electrons_eV": 4.86, "lowest_plasmon_eV": 8.66, "interband_onset_eV": null, "reflectance_percent": {"450 nm": 54, "550 nm": 60, "633 nm": 63, "650 nm": 63}, "permittivity_at_633_nm": {"ε1": -8.6, "ε2": 16}, "interband_ε2": {"0.5 eV": 117, "0.75 eV": 58, "1 eV": 41, "1.25 eV": 31, "1.5 eV": 19, "2 eV": 16, "3 eV": 9.6, "5 eV": 4.9}, "plasmonic_quality_−ε1/ε2_at_633_nm": 0.54, "colour_CIELAB": {"L*": 82, "a*": 0, "b*": 5, "C*": 5}, "sunlight_absorbed_by_an_opaque_piece_percent": 31, "daylight_through_a_10_nm_film_percent": 29, "absorption_of_a_small_sphere_in_water_um2_per_um3": {"400 to 700 nm": 21, "700 to 1350 nm": 4.1}, "mean_interband_ε2_from_800_to_2500_nm": 47}, "structure": {"cell": {"a": 7.964}, "sites": [["Ca", "4a", 0, 0, 0], ["Pd", "4b", 0.5, 0.5, 0.5], ["Pd", "24d", 0, 0.25, 0.25]], "relaxed_in": "r²SCAN", "starting_structure": "a calculated one from the Alexandria database"}, "ground_state": {"method": "r²SCAN", "program": "dft", "energy_above_hull_meV_per_atom": 4, "magnetic_order": "none"}, "notes_on_the_results": {"notes": ["The mean ε₁ first rises through zero at 4.12 eV, but with an ε₂ of 6.1 that is too damped to count as a plasmon. The lowest zero that is sharp, or has little loss, is the plasmon at 8.66 eV.", "Up to 8 eV, the mean ε₂ of the transitions between bands has local peaks of 8.0 at 4.3 eV and 5.7 at 6.3 eV. It is already over 1 at 0.3 eV, the lowest energy that is looked at, so no onset is given. A clear window, in which it stays under 1 just above the plasmon, is looked for only where the plasmon lies under 5 eV.", "Between 0.5 and 5 eV, a small sphere of it in water absorbs with its most prominent peak at 3.84 eV, where its cross-section for each volume is 68 μm² per μm³ and ε is −2.1 + 5.7i. By 5 eV that cross-section has risen further, to 92. The sphere's plasmon needs ε₁ near −3.5 and a small ε₂."]}, "run_times": {"this_property": ["r²SCAN single point with independent-particle optics (8 atoms, 8×8×8 k-mesh, 148 bands, k·p interpolation between the k-points): 76 s on 4 vCPUs (AMD EPYC)."]}}